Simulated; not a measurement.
{"formula": "Nd10OSe14", "space_group": "I4_1/acd", "property": "relaxed structure and ground state", "method": {"name": "vdW-DF3-opt2", "program": "VASP 6.6.1", "in_general": "The crystal is relaxed with density functional theory in VASP, a plane-wave PAW code, using vdW-DF3-opt2, a nonlocal van der Waals functional, with spin. DFT starts from a learned potential's guess (PET-MAD or PET-OMat) where that lies near the starting structure, and from the starting structure too where the guess goes far. A few collinear magnetic orders are tried wherever a moment survives, and the relaxation keeps the starting symmetry unless such an order lowers it. All this is at 0 K, for perfectly ordered crystals, without zero-point energy, spin–orbit coupling or a Hubbard U. VASP gives the energies, forces and stresses, and our own optimiser moves the atoms and the cell, with the stress corrected for the finite cutoff.", "caveats": ["Holding 4f in the core can leave false steps in formation energy against La and Lu, which keep it in the valence. We haven't measured them in vdW-DF3-opt2. A frozen 4f shell overstates the lanthanides' contraction. In our r²SCAN tests against measured cells, insulators' volumes were typically 2% too large with Pr or Nd and 1 to 2% too small with Dy to Tm, against 0.5% too large with Y, La or Lu.", "Our PAW files hold the 4f electrons of Nd in the core, as those of a trivalent ion, so its 4f moments and levels are left out unless a method treats that shell by name."]}, "notes": ["Nd is calculated as trivalent, with its 4f electrons held in the core, so their moment and levels are left out.", "Holding 4f in the core can leave false steps in formation energy against La and Lu, which keep it in the valence. We haven't measured them in vdW-DF3-opt2. A frozen 4f shell overstates the lanthanides' contraction. In our r²SCAN tests against measured cells, insulators' volumes were typically 2% too large with Pr or Nd and 1 to 2% too small with Dy to Tm, against 0.5% too large with Y, La or Lu."], "structure": {"origin_choice": 2, "cell": {"a": 15.616, "c": 20.638}, "sites": [["Nd", "16f", 0.1326, 0.3826, 0.125], ["Nd", "32g", 0.0039, 0.1212, 0.8097], ["Nd", "32g", 0.1312, 0.0264, 0.0475], ["O", "8a", 0, 0.25, 0.375], ["Se", "16e", 0.3566, 0, 0.25], ["Se", "32g", 0.0213, 0.1188, 0.5018], ["Se", "32g", 0.0392, 0.0706, 0.1716], ["Se", "32g", 0.1577, 0.07, 0.9076]], "relaxed_in": "vdW-DF3-opt2", "starting_structure": "a measured one from the Crystallography Open Database", "before_relaxation": {"space_group": "I4_1/acd", "origin_choice": 2, "cell": {"a": 15.598, "c": 20.629}, "sites": [["Nd", "16f", 0.1338, 0.3838, 0.125], ["Nd", "32g", 0.0046, 0.1208, 0.8093], ["Nd", "32g", 0.1296, 0.0269, 0.0474], ["O", "8a", 0, 0.25, 0.375], ["Se", "16e", 0.354, 0, 0.25], ["Se", "32g", 0.0225, 0.1188, 0.5024], ["Se", "32g", 0.0388, 0.0706, 0.1716], ["Se", "32g", 0.157, 0.0711, 0.9073]]}}, "values": {"volume_Å3_per_atom": 25.16, "density_g_per_cm3": 6.77, "formation_energy_eV_per_atom": -2.062, "band_gap_eV": 1.35, "least_direct_gap_eV": 1.38, "magnetic_order_without_4f_moments": "none"}, "measured": ["The calculation began from the structure of COD 1508489 (Weber et al., Crystals, 2012, doi:10.3390/cryst2031136)."], "notes_on_the_results": {"notes": ["Relaxed Nd₁₀OSe₁₄: space group I4_1/acd, 100 atoms in the primitive cell, 25.16 Å³ per atom, 6.77 g/cm³", "Neighbours: Nd1 has 8 Se at 2.94 to 3.17 Å. Nd2 has 1 O at 2.42 Å and 7 Se at 2.89 to 3.40 Å [1 more Se at 3.98 Å]. Nd3 has 8 Se (7 at 2.94 to 3.04 and 1 at 3.49 Å) and 1 Nd at 3.79 Å. O has 4 Nd at 2.42 Å. Se1 has 6 Nd (2 at 2.95, 2 at 3.14 and 2 at 3.17 Å). Se2 has 5 Nd at 2.89 to 3.40 Å. Se3 has 5 Nd at 2.94 to 3.09 Å. Se4 has 6 Nd at 2.99 to 3.49 Å.", "Formation energy: −2.062 eV per atom, from double hcp Nd (space group P6_3/mmc), O₂ molecules and trigonal Se (space group P3_121).", "Magnetism: no moments survive from a start with parallel spins. Nd's 4f moment is left out, since its 4f electrons are held in the core.", "Band gap (vdW-DF3-opt2): 1.35 eV, indirect, from Γ to a point near k = (0, 0, 0.33). At their nearest, the two edges' k-points lie 0.10 Å⁻¹ apart. The least direct gap is 1.38 eV, at Γ. Here k is in the reciprocal axes of the conventional cell."]}, "run_times": {"this_calculation": ["The learned potential PET-OMat, first guess at the structure, which DFT may not use (100 atoms): 11 s on 4 vCPUs (AMD EPYC).", "VASP, vdW-DF3-opt2 single point, 2 runs (100 atoms): 32 min (2×2×2 k-mesh) and 38 min (4 k-points, spin-polarised, light settings) on 32 vCPUs.", "The learned potential PET-OMat, finite-difference Hessian to precondition DFT's relaxation (100 atoms): 15 s on 4 vCPUs (AMD EPYC).", "VASP, vdW-DF3-opt2 relaxation (100 atoms, 4 k-points, 3 steps): 70 min on 32 vCPUs (AMD EPYC).", "VASP, vdW-DF3-opt2 single point with band energies (100 atoms, 4 k-points, bands at 39 k-points): 2.2 h on 32 vCPUs (Intel Xeon).", "Together these used 145 vCPU-hours."]}}